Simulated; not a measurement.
{"formula": "LaPd2Si2", "space_group": "P4/nmm", "property": "optical response and colour of a metal", "method": {"name": "r²SCAN", "program": "dft", "known_error": "In our tests on 21 metals, its reflectance near 633 nm missed the measured one by 4 percentage points in the median, but by 19 to 28 in copper, TiN and AuAl₂, and in an earlier test by 38 in VN."}, "notes": ["The spectrum is that of independent particles, without local fields or spin–orbit coupling. The free electrons' damping isn't calculated, but taken as 0.1 eV. The transitions between bands are smeared by 0.1 eV, and their lifetimes, which would smooth peaks and dips, are left out.", "A reflectance is a flat surface's at normal incidence, and the colour is that of its mirror reflection in daylight. They and ε are means over polarisations. The film is free-standing and has that mean ε, and the sunlight is AM1.5G. The sphere is far smaller than the wavelength, and a value for a range is a mean over photon energy.", "r²SCAN misplaces the f levels of La, so the transitions from or to them are unreliable.", "The lowest plasmon is taken as the first energy at which ε₁ rises through zero with an ε₂ under 2, or under 5 if that zero is sharp. The strongest peak of energy loss can lie far higher. Over 8 eV ε₁ often grazes zero, so the plasmon can be many eV wide, and another zero could have counted. Its energy hasn't been tested against measurement."], "structure": {"origin_choice": 2, "cell": {"a": 4.292, "c": 9.968}, "sites": [["La", "2c", 0.25, 0.25, 0.2549], ["Pd", "2a", 0.75, 0.25, 0], ["Pd", "2c", 0.25, 0.25, 0.6208], ["Si", "2b", 0.75, 0.25, 0.5], ["Si", "2c", 0.25, 0.25, 0.8725]], "relaxed_in": "r²SCAN", "starting_structure": "a calculated one from the Alexandria database"}, "values": {"unscreened_plasma_energy_of_free_electrons_eV": 4.57, "least_unscreened_plasma_energy_over_polarisations_eV": 2.97, "polarisation_of_plasmon_and_onset": "across c", "lowest_plasmon_eV": 15.19, "interband_onset_eV": null, "reflectance_percent": {"450 nm": 44, "550 nm": 45, "633 nm": 51, "650 nm": 52}, "permittivity_at_633_nm": {"ε1": -2.3, "ε2": 12}, "interband_ε2": {"0.5 eV": 66, "0.75 eV": 40, "1 eV": 25, "1.25 eV": 22, "1.5 eV": 17, "2 eV": 12, "3 eV": 7.7, "5 eV": 7.1}, "plasmonic_quality_−ε1/ε2_at_633_nm": 0.2, "colour_CIELAB": {"L*": 74, "a*": 3, "b*": 3, "C*": 4}, "sunlight_absorbed_by_an_opaque_piece_percent": 42, "daylight_through_a_10_nm_film_percent": 36, "width_of_hyperbolic_range_eV": 0.0, "absorption_of_a_small_sphere_in_water_um2_per_um3": {"400 to 700 nm": 24, "700 to 1350 nm": 6.9}, "mean_interband_ε2_from_800_to_2500_nm": 31}, "ground_state": {"method": "r²SCAN", "program": "dft", "energy_above_hull_meV_per_atom": 22, "magnetic_order": "none"}, "notes_on_the_results": {"notes": ["The free electrons' plasma energy is 4.57 eV (5.2 across c and 3.0 along c). The plasmon is given for light polarised across c, where the crystal conducts best. That polarisation's ε₁ first rises through zero at 3.22 eV, but with an ε₂ of 6.6 that is too damped to count as a plasmon. The lowest zero that is sharp, or has little loss, is the plasmon at 15.19 eV.", "Up to 8 eV, the mean ε₂ of the transitions between bands has a local peak of 10 at 4.3 eV. For light polarised across c, the ε₂ of the transitions between bands is already over 1 at 0.3 eV, the lowest energy that is looked at, so no onset is given. A clear window, in which it stays under 1 just above the plasmon, is looked for only where the plasmon lies under 5 eV.", "At 633 nm, depending on the polarisation, it reflects 49% across c and 55% along c, a contrast of 6 points.", "Between 0.5 and 5 eV, a small sphere of it in water absorbs with its most prominent peak at 3.12 eV, where its cross-section for each volume is 36 μm² per μm³ and ε is −0.74 + 6.9i for the polarisation that absorbs most. By 5 eV that cross-section has risen further, to 59. The sphere's plasmon needs ε₁ near −3.5 and a small ε₂.", "From 5.79 eV to 6.92 eV, ε₁ is negative for one polarisation and positive for another, and that is the widest of several such stretches. But to count as hyperbolic it has to be larger in size than ε₂ in both, and no such range is 0.05 eV wide. Within that stretch it comes nearest at 6.16 eV, where ε is 1.3 + 6.9i across c and −1.4 + 7.4i along c.", "The remaining notes are on the crystal's structure and ground state.", "The crystal lies 22 meV per atom above another structure of this formula, a measured one (COD 1539730) in space group I4/mmm."]}, "run_times": {"this_property": ["r²SCAN single point with independent-particle optics (10 atoms, 294 k-points, 147-point k-mesh for the optics, 156 bands, k·p interpolation between the k-points): 88 s on 4 vCPUs (Intel Xeon)."]}}